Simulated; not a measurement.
{"formula": "Sn2AsP", "space_group": "R3m", "property": "effective masses", "method": {"name": "r²SCAN+rVV10 without spin–orbit coupling or phonons, as the bare bands' conductivity masses, averaged over each edge's carriers at 300 K", "program": "The DFT code and BoltzTraP2 26.3.1", "known_error": "In our tests against HSE06 with spin–orbit coupling, r²SCAN's mean masses were 8% off for the electrons of 12 semiconductors and 13% off for the holes of nine, which were mostly too light."}, "notes": ["A carrier's mass is the harmonic mean over directions.", "The distance to the next band is the least at one k-point, among the states within 0.1 eV of the edge.", "Spin–orbit coupling on its heavy atoms can change the masses markedly.", "Coordinates of k are in the reciprocal axes of the conventional cell."], "caution": "The crystal's structure or ground state is in some doubt; see the notes after the results.", "values": {"electron_mass_mₑ": 0.39, "electron_masses_by_direction_mₑ": {"in the ab plane": 0.36, "along c": 0.49}, "electron_density_of_states_mass_mₑ": 0.83, "effective_density_of_conduction_states_at_300_K_per_cm3": 1.9e+19, "conduction_bottom_at": "zone-boundary point k = (0, 0.5, 1)", "distance_to_the_next_conduction_band_eV": 1.12, "hole_mass_mₑ": 0.45, "hole_masses_by_direction_mₑ": {"in the ab plane": 2.4, "along c": 0.17}, "hole_density_of_states_mass_mₑ": 1.9, "effective_density_of_valence_states_at_300_K_per_cm3": 6.3e+19, "valence_top_at": "near k = (0.05, 0.05, 1.5)", "distance_to_the_next_valence_band_eV": 0.3}, "structure": {"cell": {"a": 4, "c": 27.338}, "sites": [["Sn", "3a", 0, 0, 0], ["Sn", "3a", 0, 0, 0.4716], ["As", "3a", 0, 0, 0.6219], ["P", "3a", 0, 0, 0.0917]], "relaxed_in": "r²SCAN+rVV10", "starting_structure": "a calculated one from the Alexandria database"}, "ground_state": {"method": "r²SCAN+rVV10", "program": "dft", "energy_above_hull_meV_per_atom": 96, "magnetic_order": "none"}, "notes_on_the_results": {"notes": ["The remaining notes are on the crystal's structure and ground state.", "At its size, the gap in r²SCAN+rVV10 is typically 20 to 40% too narrow, by our tests, and can be under half the real one."]}, "run_times": {"this_property": ["r²SCAN+rVV10 single point with band energies, 5 runs (4 atoms, 242 k-points): from 8 s (bands at 1 k-point) to 34 s (bands at 259 k-points) on 4 vCPUs (Intel Xeon), summing to 98 s.", "r²SCAN+rVV10 single point with band energies, 2 runs (4 atoms, 242 k-points, bands at 320 k-points): 13 to 17 s each on 16 vCPUs.", "BoltzTraP2, band interpolation and Boltzmann transport (4 atoms, 4 bands, 727 irreducible k-points): 29 s on 4 vCPUs (AMD EPYC).", "Together these used 16 vCPU-minutes."]}}